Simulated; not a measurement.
{"formula": "Cu3MnSe2S2", "space_group": "Cmm2", "property": "refractive index and optical absorption", "method": {"name": "r²SCAN by independent particles, moved to HSE06's gap, without excitons, local fields, phonons or spin–orbit coupling", "program": "dft"}, "notes": ["HSE06 can hold up moments and open a false gap in a compound that is really a metal, as many with one d electron or a mixed valence are.", "The remaining notes are on the crystal's structure and ground state.", "r²SCAN can choose the wrong magnetic order, or give one to a crystal that really has none."], "caution": "Some of these results are doubtful; see the notes after them.", "values": {"refractive_index_at_589_nm": null, "onset_of_direct_absorption_at_1_per_μm_eV": null}, "structure": {"cell": {"a": 7.626, "b": 7.935, "c": 5.511}, "sites": [["Cu", "2a", 0, 0, 0], ["Cu", "4c", 0.25, 0.25, 0.4804], ["Mn", "2a", 0, 0, 0.4924], ["Se", "4d", 0.2503, 0, 0.7342], ["S", "4e", 0, 0.2244, 0.2602]], "relaxed_in": "r²SCAN", "starting_structure": "a calculated one, made by putting other elements into a structure from the Materials Project or the Crystallography Open Database and relaxing it with the learned potential PET-OMat"}, "ground_state": {"method": "r²SCAN", "program": "dft", "energy_above_hull_meV_per_atom": 45, "magnetic_order": "antiferromagnetic"}, "notes_on_the_results": {"notes": ["The unshifted direct gap is under 0.15 eV. The dipoles grow as one over that gap, and a shift doesn't shrink them, so the absorption near the edge can be far too high. So none of the figures in these notes is given as a value.", "Optical spectrum by independent particles, in the DFT code with r²SCAN, without excitons, local fields, phonons or spin–orbit coupling. Every transition is moved up by 0.42 eV, which makes the least direct gap 0.57 eV, as in HSE06. The band gap in HSE06 is 0.55 eV, and without phonons nothing is absorbed between the two.", "The transition across r²SCAN's least direct gap is forbidden or nearly so: its Kane energy 2|p|²/m is under 0.01 eV. No transition at that point up to 3.0 eV higher has a mean Kane energy of 1 eV.", "Averaged over polarisations, absorption reaches 1 per μm (10⁴ cm⁻¹) at 0.80 eV, which is 0.26 eV above the band gap of 0.55 eV, and 10 per μm at 0.94 eV. At 589 nm (2.10 eV) it is 11 per μm.", "The polarisations' onsets lie close together: their spread, from where one reaches 1 per μm to where all do, is 0.07 eV.", "Up to 8 eV, the mean ε₂ has 6 peaks, of which the lowest in energy and the most prominent are 14 at 1.1 eV, 7.8 at 2.6 eV, 4.8 at 3.9 eV and 6.9 at 6.1 eV.", "With the ions held, the mean permittivity is 12.68 in the static limit, for a long-wave index of 3.56 and a birefringence of 0.300. At 589 nm the mean refractive index is 2.43 (2.39 along a, 2.40 along b and 2.49 along c), with a birefringence of 0.173. That photon's energy lies above the direct gap, so the index there is the real part of a complex one, and can change fast with the wavelength. The mean index rises by 0.6585 from 656 to 486 nm, for an Abbe number of 2.2, which doesn't count, since the crystal absorbs at or near those wavelengths.", "Sunlight (AM1.5G) offers 65.1 mA/cm² above the band gap of 0.55 eV, of which a film 500 nm thick on a mirror, with no reflection at its front, absorbs 57.0. With only the radiative loss of a perfect absorber with that gap, the film's efficiency would be 14.6%.", "The shift exceeds the gap that it corrects, so the strength of the absorption near the edge is uncertain. In a magnet one shift for all transitions is crude, and those within an ion's own shell, which colour many such crystals, are missing. Its magnetic order, with its orbitals, has less symmetry than the given structure, and so adds to any difference between polarisations. Domains, or warmth, would average that part out.", "The order of its spins splits polarisations that the given structure makes alike, so the spread of the onsets is unsure, and the birefringence may owe something to that order.", "The remaining notes are on the crystal's structure and ground state.", "In its magnetic order, a distortion strains the crystal by up to 0.2%, which is averaged out in the structure that is given.", "Calculated moments can open a gap as narrow as this crystal's in one that is really a metal, as r²SCAN's do in TaSe₂, though a real gap may also be wider."], "on_the_method": {"known_error": "Our tests don't cover a spectrum that fails its checks."}}, "run_times": {"this_property": ["HSE06 single point with band energies, 2 runs (16 atoms, 24 k-points, spin-polarised): 2.1 min (bands at 4 k-points) and 3.0 min (bands at 5 k-points) on 16 vCPUs (AMD EPYC).", "PBEsol+U single point, 2 runs (16 atoms, 8 k-points, spin-polarised): 17 to 19 s each on 4 vCPUs (AMD EPYC).", "PBEsol+U search for the lowest filling of the orbitals (16 atoms, 8 k-points, spin-polarised, light settings): 40 s on 4 vCPUs (AMD EPYC).", "HSE06 single point with band energies (16 atoms, 24 k-points, bands at 4 k-points, spin-polarised): 8.2 min on 16 vCPUs (AMD EPYC).", "r²SCAN single point with independent-particle optics, 2 runs (16 atoms, 320 k-points, spin-polarised): 4.8 min (1 k-point for the optics, 30 empty bands) and 48 min (74 empty bands) on 16 vCPUs (AMD EPYC).", "Together these used 18 vCPU-hours."]}}